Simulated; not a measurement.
{"title": "A matched pair for the selective deposition of HfO₂: Hf(NMe₂)₄, with Hacac as the inhibitor, on W(110) and on Ta₂O₅", "precursor": "Hf(NMe₂)₄ [tetrakis(dimethylamido)hafnium]", "inhibitor": "Hacac [acetylacetone (enol)]", "co-reactant": "H₂O [water]", "series": ["Selective deposition: Hf(NMe₂)₄ [tetrakis(dimethylamido)hafnium], after each inhibitor, on two surfaces. The first is bare W(110), and the second is amorphous Ta₂O₅ with 4.7 OH per nm²", "Selective deposition: Hf(NMe₂)₄ [tetrakis(dimethylamido)hafnium], after Hacac [acetylacetone (enol)], on two surfaces. The first is bare W(110), and the second is each member in turn"], "method": "Plane-wave PAW DFT, on periodic slabs. Learned potentials quenched any glass and proposed the poses and paths, and r²SCAN+rVV10 refined the lowest, so it gives the structures, bond lengths and charges. The other functionals' energies are single points on those structures, with hybrids only where the slab has a gap. A lower pose or path may exist, and only a few sorts of first reaction were searched. On a layer those were up to three sorts at what is left of the surface, and one attack on the inhibitor.", "known_errors": "Such calculations failed our test of whether they predict a measured selectivity. A kinetic rule, which we fixed beforehand, turned their energies into a call of growth on one surface, on the other, or with no selectivity. It was right for 22 of 50 published cases (44%), where always saying “no selectivity” is right for 25. Of the 25 selective cases it got 6 and had 3 backwards, and it called 9 of the other 25 selective. Where all the functionals agreed it was right for 19 of 38. On 24 further cases it got 11, as does that same guess. This tests the slabs, the energies and that rule together, and says nothing of any one energy's accuracy. The simpler comparisons of rates that are given here weren't tested themselves, and neither they nor the methods' agreement should be read as a forecast of whether or where a film grows. Each surface is one small, ideal patch, which is taken to stay as it is. A rate is that of the most reactive site that was found, however scarce, so a face with few such sites can seem as reactive as one with many. Steps, grain boundaries, dirt, later reactions, the precursor's decomposition in the gas and the growth of nuclei are left out, so a ratio of first steps' rates isn't a film's selectivity. This method's transition states missed our check against measurements: r²SCAN+rVV10 put 18 of 19, mostly of small molecules on silicon and metals, lower against the gas than experiments do, and was off by 0.38 eV on average (76% of their mean size, or 3.7 decades in a rate at 250 °C), and rev-vdW-DF2 by 0.30 eV (59%). A second check judged r²SCAN+rVV10's mean errors by pass marks that we fixed beforehand. Its measurements are mostly of small molecules, and its desorptions mostly of weakly bound ones, near 200 K. The 55 free-energy barriers to desorption from metals were 22% off, mostly too high, which passes, but is no better than guessing one value for all (rev-vdW-DF2 was 30% off, mostly too low, and misses). Without Au and Ag r²SCAN+rVV10's error is 32%, which would miss. The 31 on bare oxides and graphite were 18% off, which passes (rev-vdW-DF2 was 29% off, and misses). The 20 prefactors of desorption were 1.5 decades off, mostly too high, which only just passes, but is no better than guessing one value for all. The 16 free-energy barriers to a first reaction on metals were 26% off, mostly too low, which misses (rev-vdW-DF2 was 26% off, mostly too low, and misses). The 14 free-energy barriers to a layer's decomposition on metals were 51% off, mostly too high, which misses, and is no better than guessing one value for all (rev-vdW-DF2 was 50% off, and misses). The worst was four times too high, in a perfect layer that left its fragments no free site, and 3 more layers gave no value. The 10 chances that a precursor reacts at a collision were 4.2 decades off, too high in 8, which misses, and is no better than guessing one value for all (rev-vdW-DF2 was 4.0 decades off, too high in 8, and misses). About half of those references are our estimates from the dose that saturates a face, whereas the calculation is for its best site. The 12 chances that H₂ or CH₄ reacts at a collision with a metal were 1.6 decades off, too high in 12, which passes (rev-vdW-DF2 was 1.0 decades off, too high in 10, and passes). The 43 full layers' densities were 27% off, which misses. On metals the outcome was right for 42 of 43 molecules that react on heating, and 18 of 27 that leave whole, which misses. Another 5 of its slowest cases hadn't ended. No rate was checked for a precursor of Mo, Ru or Hf, on a native oxide, or for any precursor on a layer. The Ta₂O₅ slab isn't in its lowest form. The values here count from the slab as it was prepared, unless they say otherwise.", "definitions": "Energies are electronic ones, in eV, with no zero-point term. A binding energy, a top and a reaction energy count from the surface and the molecule apart, and are negative where they lie lower. A reaction's top is its highest saddle, or what stands in for one, and its products may lie higher still. Its barrier is that top above the whole molecule's bound state, as it's given. No barrier was searched between that state and the gas or a path's start, so the desorption barrier is taken as the binding's size. A reaction's values are those of the site where its path was followed, and its product may lie lower at another. A table of the fastest reaction's rates takes each method's own fastest at each temperature. But on a layer each reaction's way in from the gas was followed too, and gives the top where it's the harder step. A layer's loss counts from the intact layer, with any co-reactant apart. It's that of one of the better-held molecules, so a weaker one may go sooner, and the last ones later. A method that has no value for it is given r²SCAN+rVV10's in the fates. Those and the uptakes are a freshly dosed layer's, before any co-reactant. A star marks what is bound to the surface, and ·H a molecule or ligand that has taken up a hydrogen.", "rates": {"about": "Rates are by transition-state theory, from each named method's energies on r²SCAN+rVV10's structures, with a value for each temperature. The spread is the range of the methods' logarithms. rev-vdW-DF2 and optB88-vdW are close kin, so their agreement shows little. Gases are ideal, with their translation, rigid rotation, symmetry number and spin. Calculated vibrations are r²SCAN+rVV10's harmonic ones, of the whole molecule and of the surface's light atoms that it engages. A small imaginary one counts as real, and any under 50 cm⁻¹ is raised to that. Estimated vibrations come from a rule of ours, which turns a gas's rigid motions into soft vibrations and is fitted to calculated ones, so their prefactors are only typical ones. On 919 calculated states, most of them outside that fit, it misses the free energy's thermal part by 12% on average (about 13-fold in a rate at 280 °C), and by far more with bulky ligands, so it's shifted to match a like calculated state where there is one. For a bulky precursor that is bonded or reacting on an insulator's layer, that shift instead comes from fits of ours to how tightly its structure is held, made on about 4,000 calculated states. With each face left out in turn, they miss those states' thermal part by 5% on average (about threefold in a rate at 250 °C). They're less sure in the most crowded states, and at a top that is no saddle. On a conductor's layer the same fits are used, and are less sure, since they were made on insulators. They're corrected there by half of their mean miss on the clean face, for that precursor or else for others. Every site is taken to cover 0.2 nm², to match the calculated one, to ignore its neighbours and to trap each molecule that strikes it while it's empty. Desorption follows from that by detailed balance. “At once” marks a constant over kT/h, about 10¹³ s⁻¹, where this theory fails and no spread is given. A reaction's rate is how fast an unreacted site is converted for good, if that were its only reaction. A product can fall back until its by-product leaves, or until a further step uses it up, which is assumed to take a second. Only the time that a site spends unreacted is counted, so a rate can exceed that step's. A reaction with no barrier, whose product lies below the bound molecule, is taken straight from the gas, with no wait as that molecule, so its rate is an upper limit. A layer's group that leaves as a molecule counts as lost only once it's in the gas. An H atom that splits off an arriving molecule on a metal is assumed not to return. The rate includes the wait for a molecule, so it can't exceed the collisions, and methods that all reach that limit may still differ on the barrier. Tunnelling, other conformers and a weakly bound molecule's free gliding are left out, so the spread isn't the whole error. These are single steps on an ideal face, and not rates of growth.", "celsius": [150, 250, 350], "pressures_Pa": {"precursor": 10, "inhibitor": 100, "co-reactant": 100}}, "surfaces": {"W(110)": {"is": "bare W(110)", "work_function_eV": {"r²SCAN+rVV10": 4.99}}, "Ta₂O₅": {"is": "amorphous Ta₂O₅ with 4.7 OH per nm²", "note": "This is one patch of 1.3 nm² of one glass, whose sites differ from each other and from other patches'.", "slab's_band_edges_from_the_vacuum_eV": {"r²SCAN+rVV10": {"highest_filled": -6.63, "lowest_empty": -2.87}, "HSE06-D3(BJ)": {"highest_filled": -7.41, "lowest_empty": -2.54}}}}, "precursor_on_the_clean_surfaces": {"W(110)": {"whole_molecule": {"held_by": "3 bonds between its Hf and the face's W and 3 bonds between its N and the face's W", "shortest_distances_Å": {"its Hf to the face's W": 2.97, "its N to the face's W": 2.3}, "its_most_stretched_bond": "Hf–N, by 7%", "bader_charge_of_the_bound_molecule_e": -0.37, "binding_energy_eV": {"r²SCAN+rVV10": -4.02, "rev-vdW-DF2": -3.41, "optB88-vdW": -3.36, "spread": "0.66 eV (16%)"}, "vibrations": "calculated", "desorption": {"log10_prefactor_per_second_at_250_C": 23.8, "log10_rate_constant_per_second": {"r²SCAN+rVV10": [-23.7, -14.6, -8.5], "rev-vdW-DF2": [-16.6, -8.8, -3.6], "optB88-vdW": [-15.9, -8.3, -3.2], "spread": [7.8, 6.3, 5.3]}}}, "fastest_reaction_by_r²SCAN+rVV10_at_250_C": {"equation": "Hf(NMe₂)₄ → C₈H₂₃HfN₄* + H*, by C–H scission", "sort": "scission of one of its C–H bonds", "lengths_at_its_top_Å": {"C–H, parting": 1.48}, "bader_charge_of_the_gas's_atoms_at_its_end_e": -1.24, "vibrations": "calculated", "log10_prefactor_per_second_at_250_C": 13.2}, "other_reactions": [{"equation": "Hf(NMe₂)₄ → Hf(NMe₂)₃* + NMe₂*", "doubts": ["Some of these results are doubtful; see the notes after them."], "notes_on_the_results": {"doubts": ["At 250 °C its product mostly falls back.", "One of its bonds parts where no saddle was located, so its saddle is that of another stage."]}}]}, "Ta₂O₅": {"cell": "1.27 nm², 102 atoms before the gas, 1×1 k-points and 540 eV", "whole_molecule": {"held_by": "1 bond between its N and the face's Ta, 1 bond between its Hf and the face's O and 1 hydrogen bond between its N and the face's H", "shortest_distances_Å": {"its N to the face's Ta": 2.14, "its Hf to the face's O": 2.17, "its N to the face's H": 1.75}, "its_most_stretched_bond": "Hf–N, by 15%", "bader_charge_of_the_bound_molecule_e": 0.25, "binding_energy_eV": {"r²SCAN+rVV10": -2.21, "rev-vdW-DF2": -1.83, "optB88-vdW": -2.18, "HSE06-D3(BJ)": -2.17, "ωB97M-V": -2.3, "spread": "0.47 eV (21%)"}, "vibrations": "calculated", "desorption": {"log10_prefactor_per_second_at_250_C": 22.9, "log10_rate_constant_per_second": {"r²SCAN+rVV10": [-1.7, 3.0, 6.2], "rev-vdW-DF2": [2.8, 6.7, 9.2], "optB88-vdW": [-1.3, 3.3, 6.5], "HSE06-D3(BJ)": [-1.3, 3.3, 6.5], "ωB97M-V": [-2.8, 2.1, 5.4], "spread": [5.6, 4.6, 3.8]}}}, "fastest_reaction_by_r²SCAN+rVV10_at_250_C": {"equation": "O–H* + Hf(NMe₂)₄ → O–Hf(NMe₂)₃* + HNMe₂", "doubts": ["Some of these results are doubtful; see the notes after them."], "sort": "exchange of its NMe₂ with the face's O–H", "desorption_barrier_of_the_by_product_eV": {"r²SCAN+rVV10": 0.85, "rev-vdW-DF2": 0.75, "optB88-vdW": 0.87, "HSE06-D3(BJ)": 0.8, "ωB97M-V": 0.88, "spread": "0.13 eV (15%)"}, "vibrations": "calculated and estimated", "notes_on_the_results": {"doubts": ["No barrier was found on the path to its product, so its rate is an upper limit."]}}, "other_reactions": [{"equation": "Hf(NMe₂)₄ → HfC₈H₂₄N₄(H₂)*, with what it took from the face in brackets", "notes_on_the_results": {"doubts": ["No barrier was found."]}}, {"equation": "Hf(NMe₂)₄ → Hf(NMe₂)₃* + NMe₂*", "doubts": ["Some of these results are doubtful; see the notes after them."], "notes_on_the_results": {"doubts": ["At 250 °C its product mostly falls back.", "On its path the molecule comes near its periodic image, so the values include that contact.", "Its reaction energy is that of a lower form of the product, to which no way was calculated."]}}]}}, "inhibitor_on_the_clean_surfaces": {"W(110)": {"whole_molecule": {"held_by": "2 bonds between its O and the face's W and 6 bonds between its C and the face's W", "shortest_distances_Å": {"its O to the face's W": 2.01, "its C to the face's W": 2.2}, "its_most_stretched_bond": "C–O, by 11%", "bader_charge_of_the_bound_molecule_e": -1.36, "binding_energy_eV": {"r²SCAN+rVV10": -3.12, "rev-vdW-DF2": -2.61, "optB88-vdW": -2.42, "spread": "0.70 eV (22%)"}, "vibrations": "calculated", "desorption": {"log10_prefactor_per_second_at_250_C": 20.7, "log10_rate_constant_per_second": {"r²SCAN+rVV10": [-16.9, -9.7, -4.8], "rev-vdW-DF2": [-10.7, -4.7, -0.6], "optB88-vdW": [-8.5, -2.9, 0.9], "spread": [8.4, 6.8, 5.7]}}}, "fastest_reaction_by_r²SCAN+rVV10_at_250_C": {"equation": "Hacac → C₅H₇O₂* + H*, by C–H scission", "doubts": ["Some of these results are doubtful; see the notes after them."], "sort": "scission of one of its C–H bonds", "lengths_at_its_top_Å": {"C–H, parting": 1.46}, "bader_charge_of_the_gas's_atoms_at_its_end_e": -1.91, "reaction_energy_eV": {"r²SCAN+rVV10": -3.79, "rev-vdW-DF2": -3.2, "optB88-vdW": -3.02, "spread": "0.77 eV (20%)"}, "vibrations": "calculated", "log10_prefactor_per_second_at_250_C": 13.2, "notes_on_the_results": {"doubts": ["Its reaction energy is that of a lower form of the product, to which no way was calculated."]}}, "other_reactions": [{"equation": "Hacac → acac* + H*, by O–H scission", "r²SCAN+rVV10": {"reaction_energy_eV": -4.42}}]}, "Ta₂O₅": {"cell": "1.27 nm², 102 atoms before the gas, 1×1 k-points and 540 eV", "whole_molecule": {"held_by": "2 hydrogen bonds between its O and the face's H", "shortest_distances_Å": {"its O to the face's H": 1.72}, "bader_charge_of_the_bound_molecule_e": 0.07, "binding_energy_eV": {"r²SCAN+rVV10": -1.36, "rev-vdW-DF2": -1.17, "optB88-vdW": -1.46, "HSE06-D3(BJ)": -1.46, "ωB97M-V": -1.44, "spread": "0.29 eV (21%)"}, "vibrations": "calculated", "desorption": {"log10_prefactor_per_second_at_250_C": 19.0, "log10_rate_constant_per_second": {"r²SCAN+rVV10": [4.0, 6.9, 8.8], "rev-vdW-DF2": [6.2, 8.7, 10.3], "optB88-vdW": [2.8, 6.0, 8.0], "HSE06-D3(BJ)": [2.8, 5.9, 8.0], "ωB97M-V": [3.0, 6.1, 8.2], "spread": [3.4, 2.8, 2.3]}}}, "fastest_reaction_by_r²SCAN+rVV10_at_250_C": {"equation": "OH* + Hacac → acac* + H₂O", "sort": "condensation of its O–H with the face's O–H group", "lengths_at_its_top_Å": {"O–H, parting": 1.16, "H–O, forming": 1.25, "Ta–O, forming": 2.04}, "reaction_energy_with_the_by_product_in_the_gas_eV": {"r²SCAN+rVV10": -0.86, "rev-vdW-DF2": -0.75, "optB88-vdW": -0.95, "HSE06-D3(BJ)": -0.87, "ωB97M-V": -0.95, "spread": "0.20 eV (23%)"}, "desorption_barrier_of_the_by_product_eV": {"r²SCAN+rVV10": 0.25, "rev-vdW-DF2": 0.18, "optB88-vdW": 0.23, "HSE06-D3(BJ)": 0.22, "ωB97M-V": 0.19, "spread": "0.07 eV (28%)"}, "vibrations": "calculated", "log10_prefactor_per_second_at_250_C": 12.7}, "other_reactions": [{"equation": "Hacac → acac* + H*, by O–H scission", "doubts": ["Some of these results are doubtful; see the notes after them."], "r²SCAN+rVV10": {"reaction_energy_eV": -1.16}, "notes_on_the_results": {"doubts": ["At 250 °C its product mostly falls back.", "Its product is only a shoulder just past the saddle, and no settled form of it was found."]}}]}}, "inhibitor_layers": {"W(110)": {"form": "a layer of C₅H₇O₂ from Hacac, held by C–W and O–W bonds (Hacac → C₅H₇O₂* + ½ H₂)", "molecules_in_the_cell": 4, "molecules_per_nm2": 2.7, "height_Å": 4.1, "bonds_to_the_face": {"C–W": {"for_each_molecule": 4.0, "mean_Å": 2.34}, "O–W": {"for_each_molecule": 4.5, "mean_Å": 2.16}}, "share_of_the_face_hidden_from_above": 0.91, "widest_opening_from_above_Å": 1.3, "widest_opening_with_one_missing_Å": 5.1, "energy_of_adding_the_first_eV": {"r²SCAN+rVV10": -3.42, "rev-vdW-DF2": -3.03, "optB88-vdW": -3.04, "spread": "0.39 eV (11%)"}, "loss_by_H₂O": {"equation": "C₅H₇O₂* + H₂O → Hacac + OH*", "doubts": ["Some of these results are doubtful; see the notes after them."], "note": "In r²SCAN+rVV10 its top is crossed far faster than this, and the rate is set by the escape of what leaves.", "reaction_energy_with_the_by_product_adsorbed_eV": {"r²SCAN+rVV10": 0.06, "rev-vdW-DF2": 0.15, "optB88-vdW": 0.13, "spread": "0.09 eV"}, "reaction_energy_with_the_by_product_in_the_gas_eV": {"r²SCAN+rVV10": 2.45, "rev-vdW-DF2": 2.14, "optB88-vdW": 2.11, "spread": "0.34 eV (14%)"}, "the_same_with_the_product_settled_to_a_lower_form_which_the_rates_do_not_use_eV": {"r²SCAN+rVV10": 1.88, "rev-vdW-DF2": 1.63, "optB88-vdW": 1.62, "spread": "0.26 eV (14%)"}, "vibrations": "calculated", "notes_on_the_results": {"doubts": ["The layer is crowded, in that its weakest molecule gains 0.5 eV less than a lone one in r²SCAN+rVV10. Any one molecule's loss can relieve that, so a fast loss may only thin the layer."]}}}, "Ta₂O₅": {"height_Å": 3.5, "bonds_to_the_face": {"O–Ta": {"for_each_molecule": 1.8, "mean_Å": 2.12}}, "hydrogen_bonds": {"the face's O–H to its O": {"for_each_molecule": 0.5, "mean_Å": 1.73}}, "share_of_the_face_hidden_from_above": 0.85, "widest_opening_with_one_missing_Å": 5.3, "face's_protons_left_in_the_cell": {"O–H": 2}, "energy_of_adding_the_first_eV": {"r²SCAN+rVV10": -0.86, "rev-vdW-DF2": -0.75, "optB88-vdW": -0.95, "HSE06-D3(BJ)": -0.87, "ωB97M-V": -0.95, "spread": "0.20 eV (23%)"}, "loss_by_heat": {"equation": "C₅H₇O₂* + H* → Hacac", "doubts": ["The step C₅H₇O₂* + H* → Hacac uses up a cell's 2 remaining acidic H, so by itself it can take at most 2 of its 4 molecules, and only thins the layer.", "Some of these results are doubtful; see the notes after them."], "reaction_energy_with_the_by_product_in_the_gas_eV": {"r²SCAN+rVV10": 1.11, "rev-vdW-DF2": 0.93, "optB88-vdW": 1.24, "HSE06-D3(BJ)": 1.05, "ωB97M-V": 1.26, "spread": "0.33 eV (30%)"}, "vibrations": "calculated", "log10_rate_per_molecule_per_second": {"r²SCAN+rVV10": [-0.5, 2.2, 4.1], "rev-vdW-DF2": [0.4, 3.0, 4.7], "optB88-vdW": [-0.5, 2.2, 4.1], "HSE06-D3(BJ)": [0.2, 2.7, 4.5], "ωB97M-V": [-2.5, 0.5, 2.6], "spread": [2.9, 2.5, 2.1]}, "notes_on_the_results": {"doubts": ["A stretch of its way has no located saddle, and a higher one may lie there.", "The layer is crowded, in that its weakest molecule gains 1.1 eV less than a lone one in r²SCAN+rVV10. Any one molecule's loss can relieve that, so a fast loss may only thin the layer."]}}, "loss_by_H₂O": {"equation": "C₅H₇O₂* + H₂O → Hacac + OH* (one of its paths)", "doubts": ["Some of these results are doubtful; see the notes after them."], "reaction_energy_with_the_by_product_in_the_gas_eV": {"r²SCAN+rVV10": 0.6, "rev-vdW-DF2": 0.41, "optB88-vdW": 0.71, "HSE06-D3(BJ)": 0.6, "ωB97M-V": 0.79, "spread": "0.38 eV (63%)"}, "vibrations": "calculated and estimated", "notes_on_the_results": {"doubts": ["Its top has no imaginary vibration among the atoms that were moved, so it's very flat, or needs more of the face to move.", "One of its bonds parts where no saddle was located, so its saddle is that of another stage.", "The layer is crowded, in that its weakest molecule gains 1.1 eV less than a lone one in r²SCAN+rVV10. Any one molecule's loss can relieve that, so a fast loss may only thin the layer."]}}, "notes_on_the_results": {"doubts": ["At 200 °C, with the inhibitor at 100 Pa and what it gives off at 0.1 Pa, this layer's free energy is up to 0.3 eV a cell above that of a layer of 3 molecules, by r²SCAN+rVV10 and a lone molecule's thermal terms. So it would fill only with more of the inhibitor, or less of that gas."]}}}, "precursor_on_a_full_layer": {"W(110)": {"cell": "1.48 nm², with 140 atoms in the slab and its layer, 2×2 k-points and a cutoff of 540 eV", "whole_molecule": {"held_by": "no bond or hydrogen bond, going by distances", "shortest_distances_Å": {"its Hf to an inhibitor's H": 3.19}, "height_of_its_Hf_above_the_undisturbed_layer's_highest_heavy_atom_Å": 3.6, "bader_charge_of_the_bound_molecule_e": 0.02, "binding_energy_eV": {"r²SCAN+rVV10": -0.78, "rev-vdW-DF2": -0.64, "optB88-vdW": -0.93, "spread": "0.29 eV (37%)"}, "vibrations": "estimated", "desorption": {"log10_prefactor_per_second_at_250_C": 19.1, "log10_rate_constant_per_second": {"r²SCAN+rVV10": [11.1, 12.6, "at once"], "rev-vdW-DF2": [12.8, "at once", "at once"], "optB88-vdW": [9.3, 11.2, 12.5], "spread": [3.5, null, null]}}}, "fastest_reaction_by_r²SCAN+rVV10_at_250_C": {"equation": "Hf(NMe₂)₄ → C₈H₂₃HfN₄* + H*, by C–H scission", "doubts": ["Some of these results are doubtful; see the notes after them."], "sort": "scission of one of its C–H bonds", "lengths_at_its_top_Å": {"C–H, parting": 1.71}, "reaction_energy_eV": {"r²SCAN+rVV10": 0.07, "rev-vdW-DF2": 0.27, "optB88-vdW": 0.01, "spread": "0.26 eV"}, "vibrations": "estimated", "log10_prefactor_per_second_at_250_C": 10.7, "notes_on_the_results": {"doubts": ["By r²SCAN+rVV10 at 250 °C its H could return within a second, so its rate holds only if that H is carried off.", "Its saddle wasn't followed down to the reactants and the products.", "Its product has a HfC₈H₂₃N₄ with no bond to the face or the layer. Whether that would stay wasn't calculated."]}}, "other_reactions": [{"equation": "Hf(NMe₂)₄ → Hf(NMe₂)₃* + NMe₂*", "doubts": ["Some of these results are doubtful; see the notes after them."], "r²SCAN+rVV10": {"reaction_energy_eV": -0.08}, "notes_on_the_results": {"doubts": ["Its saddle wasn't followed down to the reactants and the products.", "The search moved inhibitors by up to 1.8 Å across the face, and the energies include that. No barrier to those moves was calculated, so the layer may block more than this shows."]}}]}}, "precursor_on_a_layer_with_one_molecule_missing": {"W(110)": {"cell": "1.48 nm², with 126 atoms in the slab and its layer, 2×2 k-points and a cutoff of 540 eV", "not_searched": ["No further reaction was searched, since in the learned potential the precursor reacts freely with the face itself."], "whole_molecule": {"held_by": "no bond or hydrogen bond, going by distances", "shortest_distances_Å": {"its H to the face's W": 2.52}, "height_of_its_Hf_above_the_undisturbed_layer's_highest_heavy_atom_Å": 2.5, "bader_charge_of_the_bound_molecule_e": 0.0, "binding_energy_eV": {"r²SCAN+rVV10": -0.92, "rev-vdW-DF2": -0.73, "optB88-vdW": -0.99, "spread": "0.26 eV (28%)"}, "vibrations": "estimated", "desorption": {"log10_prefactor_per_second_at_250_C": 19.1, "log10_rate_constant_per_second": {"r²SCAN+rVV10": [9.5, 11.3, 12.6], "rev-vdW-DF2": [11.8, "at once", "at once"], "optB88-vdW": [8.6, 10.6, 12.0], "spread": [3.2, null, null]}}}, "fastest_reaction_by_r²SCAN+rVV10_at_250_C": {"equation": "Hf(NMe₂)₄ → C₈H₂₃HfN₄* + H*, by C–H scission", "doubts": ["Some of these results are doubtful; see the notes after them."], "sort": "scission of one of its C–H bonds", "lengths_at_its_top_Å": {"C–H, parting": 1.57}, "reaction_energy_eV": {"r²SCAN+rVV10": -1.48, "rev-vdW-DF2": -1.13, "optB88-vdW": -1.3, "spread": "0.35 eV (24%)"}, "vibrations": "estimated", "log10_prefactor_per_second_at_250_C": 12.1, "notes_on_the_results": {"doubts": ["By r²SCAN+rVV10 at 250 °C its H could return within a second, so its rate holds only if that H is carried off."]}}}, "Ta₂O₅": {"note": "These take the layer as given, though r²SCAN+rVV10 doesn't show it to stay at 250 or 350 °C.", "cell": "1.27 nm², with 138 atoms in the slab and its layer, 1×1 k-points and a cutoff of 540 eV", "not_searched": ["The layer leaves no site for a reaction in which the face's O–H bond parts.", "The clean face's reaction Hf(NMe₂)₄ → Hf(NMe₂)₃* + NMe₂* wasn't searched here."], "whole_molecule": {"held_by": "bonding of its Hf to the face's O", "shortest_distances_Å": {"its Hf to the face's O": 2.57}, "height_of_its_Hf_above_the_undisturbed_layer's_highest_heavy_atom_Å": -1.3, "bader_charge_of_the_bound_molecule_e": 0.03, "binding_energy_eV": {"r²SCAN+rVV10": -0.81, "rev-vdW-DF2": -0.58, "optB88-vdW": -1.05, "HSE06-D3(BJ)": -0.84, "ωB97M-V": -0.91, "spread": "0.47 eV (58%)"}, "vibrations": "estimated", "desorption": {"log10_rate_constant_per_second": {"r²SCAN+rVV10": ["at once", "at once", "at once"], "rev-vdW-DF2": ["at once", "at once", "at once"], "optB88-vdW": [10.8, 13.0, "at once"], "HSE06-D3(BJ)": ["at once", "at once", "at once"], "ωB97M-V": [12.4, "at once", "at once"]}}}, "fastest_reaction_by_r²SCAN+rVV10_at_250_C": {"equation": "O–H* + Hf(NMe₂)₄ → O–Hf(NMe₂)₃* + HNMe₂", "doubts": ["Some of these results are doubtful; see the notes after them."], "sort": "exchange of its NMe₂ with the face's O–H", "lengths_at_its_top_Å": {"O–H, parting": 1.12, "H–N, forming": 1.45, "Hf–O, forming": 2.24}, "reaction_energy_with_the_by_product_in_the_gas_eV": {"r²SCAN+rVV10": -1.93, "rev-vdW-DF2": -1.61, "optB88-vdW": -1.98, "HSE06-D3(BJ)": -1.98, "ωB97M-V": -2.07, "spread": "0.46 eV (24%)"}, "desorption_barrier_of_the_by_product_eV": {"r²SCAN+rVV10": 0.82, "rev-vdW-DF2": 0.71, "optB88-vdW": 0.85, "HSE06-D3(BJ)": 0.7, "ωB97M-V": 0.86, "spread": "0.16 eV (20%)"}, "vibrations": "estimated", "notes_on_the_results": {"doubts": ["Other bonds changed too, or an inhibitor was pushed up, and the energies include that."]}}, "other_reactions": [{"doubts": ["Its top is a structure with a sum of its reacting bonds' lengths held where, in DFT's own scan along that, the force on its spring changed sign.", "Some of these results are doubtful; see the notes after them."], "r²SCAN+rVV10": {"reaction_energy_eV": -2.08}, "notes_on_the_results": {"doubts": ["Its top is a constrained structure, and no saddle.", "At 250 °C its product mostly falls back.", "Other bonds changed too, or an inhibitor was pushed up, and the energies include that."]}}, {"equation": "Hf(NMe₂)₄ → its products* (H–N formed)", "doubts": ["Some of these results are doubtful; see the notes after them."], "r²SCAN+rVV10": {"reaction_energy_eV": -2.62}, "notes_on_the_results": {"doubts": ["No barrier was found.", "That nothing hinders its way from the gas is the learned potential's finding alone.", "Other bonds changed too, or an inhibitor was pushed up, and the energies include that."]}}]}}, "comparison": {"about": "These are calculated steps on ideal slabs, and no forecast of whether or where a film grows, even where the methods agree. A rule that we built on such steps called 22 of 50 published cases of selective deposition rightly (44%), where always saying “no selectivity” gets 25. What follows comes from the same states as the rates above. The precursor's uptake is how often an empty site gains it for at least a second. Where the bound molecule stays that long, every collision is assumed to count, less any that a calculated saddle before that state turns back. Otherwise it's the collisions times the chance of its likeliest reaction that leaves its central atom there. It has a range where a product can fall back or carry that atom off, or where the whole molecule, if it ignored its neighbours, would fill most sites but leaves within a second, as the further step that uses that state up takes a second or no time. Where r²SCAN+rVV10 has a by-product leave within that second, its calculated exit is the further step, and gives no range. By our own criterion the inhibitor stays where a lone molecule takes the layer's form within 100 s at 100 Pa, and then can't return to the gas within a second. A form that loses an H to a metal, or an acidic one to a bare metallic nitride's N or a metal's adsorbed O (whose hop to the metal is assumed), stays instead unless it's over 0.2 eV uphill in free energy, with that H adsorbed or gone as H₂ at 0.1 Pa, and always where we lack the H's energy. The layer is then taken to be complete, unless heat removes one of its molecules, or takes one over the top of a scission on a metal (other than a β hydrogen's), within a second, which may only thin it, and the precursor then has no rate. Nor has it where a form that wouldn't last crosses such a top, or loses one of two fragments other than H, sooner than it returns to the gas. Otherwise, where no form stays the surface is taken to be clean, though a few molecules may still break there, and where only another form does, whose layer wasn't calculated, the precursor has no rate. A layer is full by our own cut-off on what a further molecule gains, and a missing molecule's site is as it was before the inhibitor came. Further bonds, cross-links and reactions of a molecule's leftover ligands are left out, and only a few sorts of loss were searched. A form that has given off a by-product is assumed not to return, though on a hydroxylated oxide it might, by taking a neighbouring OH's proton.", "the_inhibitor's_fate": {"W(110)": {"note": "These leave out its decomposition, which has no calculated rate.", "r²SCAN+rVV10": ["stays unless it decomposes", "stays unless it decomposes", "stays unless it decomposes"], "rev-vdW-DF2": ["stays unless it decomposes", "stays unless it decomposes", "stays unless it decomposes"], "optB88-vdW": ["stays unless it decomposes", "stays unless it decomposes", "stays unless it decomposes"]}, "Ta₂O₅": {"r²SCAN+rVV10": ["stays but may not fill its layer", "is thinned by heat", "is thinned by heat"], "rev-vdW-DF2": ["is thinned by heat", "is thinned by heat", "is thinned by heat"], "optB88-vdW": ["stays", "is thinned by heat", "is thinned by heat"], "HSE06-D3(BJ)": ["is thinned by heat", "is thinned by heat", "is thinned by heat"], "ωB97M-V": ["stays", "is thinned by heat", "is thinned by heat"]}}, "log10_of_the_precursor's_uptake_on_W(110)_over_that_on_Ta₂O₅": {"without the inhibitor": {"r²SCAN+rVV10": [0.0, 0.0, 0.0], "rev-vdW-DF2": [0.0, 0.0, 0.0], "optB88-vdW": [0.0, 0.0, 0.0], "spread": [0.0, 0.0, 0.0]}}, "at_250_C": {"the inhibitor": "By r²SCAN+rVV10, on W(110) the inhibitor stays unless it decomposes, and on Ta₂O₅ it is thinned by heat. On W(110) the layer's form comes from scission of its O–H bond, but a lone molecule mostly reacts by scission of one of its C–H bonds, from which no way to that form was calculated. On W(110) no rate is given for the layer's loss by heat. On Ta₂O₅ heat removes a better-held molecule of the layer in very roughly 10^-2 s (C₅H₇O₂* + H* → Hacac, +1.1 eV), but that uses up the acidic H, and so only thins it. What that leaves can differ from the calculated gap. On Ta₂O₅ H₂O removes a better-held molecule of the layer in very roughly 10^0 s (C₅H₇O₂* + H₂O → Hacac + OH* (one of its paths), +0.6 eV), which may only thin it, as it's crowded. What that leaves can differ from the calculated gap.", "without the inhibitor": "By r²SCAN+rVV10, on W(110) the precursor binds by 4.0 eV and stays, and is assumed to be taken up at every collision, which is an upper limit, as any barrier on its way in is left out. On Ta₂O₅ the precursor is taken up by reacting (O–H* + Hf(NMe₂)₄ → O–Hf(NMe₂)₃* + HNMe₂), at about 10^4 s⁻¹. On Ta₂O₅ DFT didn't search for a barrier on the way to that path's start, so the rate may be too high. Its calculated uptake is within tenfold on the two by all 3 methods. It's over 1 s⁻¹ on both by all 3 methods."}}, "run_times": {"about": "Measured hours of all the calculations that this pair draws on, most of which other records share. A card is a GPU.", "programs": ["dft", "dft", "PET-MAD-S 1.6.0", "simple-dftd3 1.7"], "r²SCAN+rVV10": {"core_hours": 1303.99}, "rev-vdW-DF2": {"core_hours": 134.7}, "optB88-vdW": {"core_hours": 139.98}, "HSE06-D3(BJ)": {"core_hours": 22.82, "card_hours": 0.28}, "ωB97M-V": {"core_hours": 15.01, "card_hours": 0.65}, "searches, and other runs": {"core_hours": 684.2, "card_hours": 0.36}}}